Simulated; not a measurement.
{"formula": "BaCo2(PO4)2·H2O", "space_group": "C2", "property": "effective masses", "method": {"name": "r²SCAN+U without spin–orbit coupling or phonons, as the bare bands' conductivity masses, averaged over each edge's carriers at 300 K", "program": "The DFT code and BoltzTraP2 26.3.1"}, "notes": ["A carrier's mass is the harmonic mean over directions.", "The distance to the next band is the least at one k-point, among the states within 0.1 eV of the edge.", "The moments are held in their order, which a real crystal may have lost at 300 K. Another order, even of nearly the same energy, can halve or double a heavy mass.", "Values are capped at 50 mₑ. A heavier mass is only rough, and the interpolation's noise can make it far too light.", "These masses can depend strongly on the U, and with the same U two codes differed by a quarter in one of our tests. Real carriers in such a crystal may hop as small polarons, which are left out.", "The remaining notes are on the crystal's structure and ground state.", "In our tests on oxides, the gap in r²SCAN with a U missed measured ones by 0.5 eV on average, and was about as often too wide as too narrow.", "r²SCAN+U can choose the wrong magnetic order, or give one to a crystal that really has none."], "caution": "Some of these results are doubtful; see the notes after them.", "values": {"electron_mass_mₑ": "over 50", "electron_masses_by_direction_mₑ": {"normal to the bc plane": "over 50", "along b": "over 50", "along c": "over 50"}, "electron_density_of_states_mass_mₑ": 30, "effective_density_of_conduction_states_at_300_K_per_cm3": 4.2e+21, "distance_to_the_next_conduction_band_of_its_spin_eV": 0.04, "hole_mass_mₑ": 26, "hole_masses_by_direction_mₑ": {"along b": 16, "at 3° from the normal to the bc plane": 26, "at 3° from c": "over 50"}, "hole_density_of_states_mass_mₑ": 19, "effective_density_of_valence_states_at_300_K_per_cm3": 2.1e+21, "distance_to_the_next_valence_band_of_its_spin_eV": 0.01}, "structure": {"cell": {"a": 9.245, "b": 4.891, "c": 8.328, "beta": 91.85}, "sites": [["Ba", "2a", 0, 0, 0], ["Co", "4c", 0.1675, 0.4405, 0.6475], ["H", "4c", 0.0592, 0.0552, 0.4339], ["P", "4c", 0.1544, 0.5079, 0.2613], ["O", "2b", 0, 0.1713, 0.5], ["O", "4c", 0.0058, 0.5589, 0.7908], ["O", "4c", 0.1794, 0.1986, 0.2546], ["O", "4c", 0.1829, 0.6327, 0.4319], ["O", "4c", 0.2444, 0.1678, 0.8466]], "relaxed_in": "r²SCAN+U (U = 2.3 eV on Co)", "starting_structure": "a calculated one from the Materials Project"}, "ground_state": {"method": "r²SCAN+U", "program": "dft", "energy_above_hull_meV_per_atom": 6, "magnetic_order": "antiferromagnetic"}, "notes_on_the_results": {"notes": ["Electrons: 210 mₑ normal to the bc plane, 2000 along b and 2700 along c, with a harmonic mean of 530. Their density-of-states mass, with all bands and valleys, is 30.2 mₑ. At the edge's own wavevector, the next band of its spin lies 0.07 eV higher. Among the states within 0.1 eV of the edge, that vertical distance falls to about 0.04 eV.", "Holes: 15.7 mₑ along b, 26.5 at 3° from the normal to the bc plane and 65 at 3° from c, with a harmonic mean of 25.7. Their density-of-states mass, with all bands and valleys, is 18.9 mₑ. At the edge's own wavevector, the next band of its spin lies 0.05 eV lower. Among the states within 0.1 eV of the edge, that vertical distance falls to about 0.01 eV.", "The magnetic cell is twice as large as the crystal's primitive cell. That folds the bands, so the next band can be the same one, brought from another wavevector."], "on_the_method": {"known_error": "We have no test on magnets or on bands as narrow as its electrons' and holes', whose masses depend strongly on the functional and the U, and whose real carriers often hop as small polarons."}}, "run_times": {"this_property": ["r²SCAN+U single point with band energies, 5 runs (32 atoms, 120 k-points, spin-polarised): from 45 s (bands at 1 k-point) to 4.0 min (bands at 320 k-points) on 16 vCPUs (AMD EPYC), summing to 11 min.", "BoltzTraP2, band interpolation and Boltzmann transport (32 atoms, 14 bands, 101 irreducible k-points): 6 s on 4 vCPUs (AMD EPYC).", "Together these used 3.1 vCPU-hours."]}}